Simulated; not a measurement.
{"formula": "LiInO2", "space_group": "I4_1/amd", "property": "elastic stiffness", "method": {"name": "r²SCAN, from the stresses under strains of about 1% with the atoms relaxed, at 0 K", "program": "dft", "known_error": "In our tests of r²SCAN on semiconductors and insulators without moments, the bulk modulus was typically 6% from the measured one (167 crystals), and the shear modulus 4%, mostly too high (57)."}, "notes": ["The constants are the independent ones, in Voigt's notation, with x along a and y in the plane of a and b.", "The first three moduli are a polycrystal's, as Hill's means of Reuss's and Voigt's bounds, and they give the sound speeds and the Debye temperature. The hydrostatic bulk modulus is a single crystal's, in the limit of zero pressure. The minimum conductivity is Cahill's estimate of what vibrations alone would carry in the same solid fully disordered, at high temperature, and isn't the crystal's.", "An elastically stable crystal can still have unstable vibrations.", "The remaining notes are on the crystal's structure and ground state.", "The gap in r²SCAN is typically 20 to 30% too narrow, by our tests."], "values": {"bulk_modulus_GPa": 108, "shear_modulus_GPa": 61.4, "young_modulus_GPa": 155, "poisson_ratio": 0.26, "elastically_stable": true, "elastic_constants_GPa": {"C11": 230, "C12": 129, "C13": 76.0, "C33": 95.4, "C44": 76.7, "C66": 91.5}, "density_g_per_cm3": 5.86, "hydrostatic_bulk_modulus_GPa": 92.3, "bulk_modulus_bounds_GPa": [92.3, 124], "shear_modulus_bounds_GPa": [55.6, 67.2], "universal_anisotropy_index": 1.4, "bulk_over_shear_modulus": 1.76, "young_moduli_along_x_y_z_GPa": [141, 141, 63.2], "linear_compressibilities_along_x_y_z_per_TPa": [0.86, 0.86, 9.12], "longitudinal_sound_speed_km_per_s": 5.7, "transverse_sound_speed_km_per_s": 3.24, "mean_sound_speed_km_per_s": 3.6, "debye_temperature_K": 483, "minimum_lattice_thermal_conductivity_W_per_m_K": 1.4}, "structure": {"origin_choice": 2, "cell": {"a": 4.325, "c": 9.319}, "sites": [["Li", "4a", 0, 0.75, 0.125], ["In", "4b", 0, 0.25, 0.375], ["O", "8e", 0, 0.25, 0.141]], "relaxed_in": "r²SCAN", "starting_structure": "a calculated one from the Materials Project"}, "ground_state": {"method": "r²SCAN", "program": "dft", "energy_above_hull_meV_per_atom": 0, "magnetic_order": "none"}, "run_times": {"this_property": ["r²SCAN relaxation in a fixed cell for the elastic constants, 5 runs (8 atoms, 200 k-points): from 10 s (3 steps) to 16 s (5 steps) on 4 vCPUs (Intel Xeon), summing to 62 s."]}}